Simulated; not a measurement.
{"formula": "Er2S3", "space_group": "P2_1/m", "property": "relaxed structure and ground state", "method": {"name": "r²SCAN+rVV10", "program": "our DFT code", "in_general": "The crystal is relaxed with density functional theory in our DFT code, a plane-wave PAW code, using r²SCAN+rVV10, with spin. That is r²SCAN, a meta-GGA functional, with the nonlocal rVV10 term for dispersion forces. DFT starts from a learned potential's guess (PET-MAD or PET-OMat) where that lies near the starting structure, and from the starting structure too where the guess goes far. A few collinear magnetic orders are tried wherever a moment survives, and the relaxation keeps the starting symmetry unless such an order lowers it. All this is at 0 K, for perfectly ordered crystals, without zero-point energy, spin–orbit coupling or a Hubbard U.", "caveats": ["Holding 4f in the core leaves false steps in formation energy. Beyond La's own error against measurement, our sesquioxides in plain r²SCAN are bound too weakly by 0.4 eV for each Pr, 0.25 for Nd and 0.1 for Sm, and too strongly by up to 0.1 for Tb to Er and 0.2 for Tm.", "The steps are smaller in alloys. The energy above competing phases mostly cancels these steps. A frozen 4f shell overstates the lanthanides' contraction. In our r²SCAN tests against measured cells, insulators' volumes were typically 2% too large with Pr or Nd and 1 to 2% too small with Dy to Tm, against 0.5% too large with Y, La or Lu.", "Our PAW files hold the 4f electrons of Er in the core, as those of a trivalent ion, so its 4f moments and levels are left out unless a method treats that shell by name."]}, "notes": ["Er is calculated as trivalent, with its 4f electrons held in the core, so their moment and levels are left out. Its PAW file is pslibrary's, regenerated by Quantum ESPRESSO 7.5's atomic code with an added f projector that was set by agreement with VASP.", "Holding 4f in the core leaves false steps in formation energy. Beyond La's own error against measurement, our sesquioxides in plain r²SCAN are bound too weakly by 0.4 eV for each Pr, 0.25 for Nd and 0.1 for Sm, and too strongly by up to 0.1 for Tb to Er and 0.2 for Tm. Gd's and Lu's, with 4f in the valence, are 0.15 and 0.2 too weak on that scale. The steps are smaller in alloys. The energy above competing phases mostly cancels these steps. A frozen 4f shell overstates the lanthanides' contraction. In our r²SCAN tests against measured cells, insulators' volumes were typically 2% too large with Pr or Nd and 1 to 2% too small with Dy to Tm, against 0.5% too large with Y, La or Lu."], "values": {"volume_Å3_per_atom": 22.78, "density_g_per_cm3": 6.28, "band_gap_eV": 1.74, "least_direct_gap_eV": 1.74, "magnetic_order_without_4f_moments": "none"}, "structure": {"cell": {"a": 10.045, "b": 3.954, "c": 17.404, "beta": 98.66}, "sites": [["Er", "2e", 0.0138, 0.25, 0.1011], ["Er", "2e", 0.311, 0.25, 0.4792], ["Er", "2e", 0.3123, 0.25, 0.7793], ["Er", "2e", 0.3757, 0.25, 0.07], ["Er", "2e", 0.6697, 0.25, 0.7186], ["Er", "2e", 0.951, 0.25, 0.385], ["S", "2e", 0.1331, 0.25, 0.9684], ["S", "2e", 0.1803, 0.25, 0.3176], ["S", "2e", 0.2325, 0.25, 0.6269], ["S", "2e", 0.4467, 0.25, 0.9246], ["S", "2e", 0.4934, 0.25, 0.2325], ["S", "2e", 0.5478, 0.25, 0.5762], ["S", "2e", 0.789, 0.25, 0.8688], ["S", "2e", 0.8633, 0.25, 0.2179], ["S", "2e", 0.8849, 0.25, 0.5329]], "relaxed_in": "r²SCAN+rVV10", "starting_structure": "a measured one from the Crystallography Open Database", "before_relaxation": {"space_group": "P2_1/m", "cell": {"a": 10.072, "b": 3.976, "c": 17.389, "beta": 98.66}, "sites": [["Er", "2e", 0.0132, 0.25, 0.1014], ["Er", "2e", 0.311, 0.25, 0.4794], ["Er", "2e", 0.313, 0.25, 0.7796], ["Er", "2e", 0.3755, 0.25, 0.07], ["Er", "2e", 0.6705, 0.25, 0.7188], ["Er", "2e", 0.9508, 0.25, 0.3849], ["S", "2e", 0.1331, 0.25, 0.9685], ["S", "2e", 0.1795, 0.25, 0.3171], ["S", "2e", 0.2321, 0.25, 0.6269], ["S", "2e", 0.4474, 0.25, 0.9244], ["S", "2e", 0.4925, 0.25, 0.2323], ["S", "2e", 0.5481, 0.25, 0.5762], ["S", "2e", 0.7892, 0.25, 0.8688], ["S", "2e", 0.863, 0.25, 0.2176], ["S", "2e", 0.8847, 0.25, 0.5335]]}}, "measured": ["Measured at an unlisted temperature: a = 10.072 Å, b = 3.976 Å, c = 17.389 Å and β = 98.66° (Journal of Alloys and Compounds 323, 91, 2001; COD 1526828). The relaxed volume is 0.7% smaller. In the measured cell, the relaxed fractional coordinates put every atom within 0.02 Å of its measured place."], "notes_on_the_results": {"notes": ["Relaxed Er₂S₃: space group P2_1/m, 30 atoms in the primitive cell, 22.78 Å³ per atom, 6.28 g/cm³", "Neighbours: Er1 and Er3 have 6 S at 2.65 to 2.81 Å [ErS₆ octahedron, angles 77 to 109°]. Er2, Er4 and Er6 have 7 S at 2.66 to 2.92 Å. Er5 has 6 S at 2.59 to 2.78 Å [ErS₆ octahedron, angles 84 to 98°]. S1, S2, S3 and S8 have 4 Er at 2.62 to 2.92 Å. S4 and S6 have 4 Er at 2.59 to 2.73 Å. S5 and S7 have 5 Er at 2.71 to 2.90 Å. S9 has 5 Er (1 at 2.75, 2 at 2.77 and 2 at 2.82 Å). The shortest Er–Er distance is 3.74 Å.", "Formation energy: −2.416 eV per atom, from hcp Er (space group P6_3/mmc; taken without spin, though weak 5d moments would lower it by about 20 meV per atom) and orthorhombic S₈ (space group Fddd).", "Magnetism: no moments survive from a start with parallel spins. Er's 4f moment is left out, since its 4f electrons are held in the core.", "Band gap (r²SCAN+rVV10): 1.74 eV, direct, at Γ."]}, "run_times": {"this_calculation": ["The learned potential PET-OMat, first guess at the structure, which DFT may not use (30 atoms): 8 s on 4 vCPUs (Intel Xeon).", "Our DFT code, r²SCAN+rVV10 single point, 2 runs (30 atoms): 11 s (60 k-points) and 27 s (16 k-points, spin-polarised) on 16 vCPUs (AMD EPYC).", "Our DFT code, r²SCAN+rVV10 relaxation (30 atoms, 16 k-points, 5 steps): 22 s on 16 vCPUs (Intel Xeon).", "Our DFT code, r²SCAN+rVV10 single point with band energies, 2 runs (30 atoms, 16 k-points): 10 s (bands at 5 k-points) and 20 s (bands at 52 k-points) on 16 vCPUs (AMD EPYC).", "Together these used 25 vCPU-minutes."]}}